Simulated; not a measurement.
{"formula": "MgHPO3·6H2O", "space_group": "R3", "property": "Bader charges", "method": {"name": "r²SCAN+rVV10, with Bader's analysis of the density", "program": "our DFT code", "known_error": "In our tests on over 100 crystals, our DFT code's and VASP's mean charges of an element differed by 0.01 e in the median, and by about 0.3 e at most, in perchlorates, where our DFT code's match a calculation with all the electrons."}, "notes": ["Sites are numbered by element in the order of the structure's list, and are given only where an element's atoms differ by 0.05 e or more.", "A Bader charge is not an oxidation state: in a salt it's usually smaller, and in an alloy it also counts how the atoms share the space.", "Our own script averages the atoms' charges, and gives any maximum of the density on a bond between two like atoms of a non-metal or metalloid to those atoms.", "The remaining notes are on the crystal's structure and ground state.", "In a crystal of molecules, the gap in r²SCAN+rVV10 was typically 35 to 45% narrower than by G₀W₀ in our tests."], "values": {"mean_charges_e": {"Mg": 1.78, "H": 0.55, "P": 3.65, "O": -1.4}, "charges_of_unlike_sites_e": {"H1": -0.58, "H2": 0.65, "H3": 0.65, "H4": 0.63, "H5": 0.64, "O1": -1.33, "O2": -1.33, "O3": -1.53}, "mean_basin_volumes_Å3": {"Mg": 4.7, "H": 2.3, "P": 3.9, "O": 17.8}}, "structure": {"cell": {"a": 8.762, "c": 8.992}, "sites": [["Mg", "3a", 0, 0, 0.0027], ["H", "3a", 0, 0, 0.3623], ["H", "9b", 0.0317, 0.4618, 0.8362], ["H", "9b", 0.0786, 0.7312, 0.5519], ["H", "9b", 0.1462, 0.3678, 0.8304], ["H", "9b", 0.1731, 0.695, 0.4209], ["P", "3a", 0, 0, 0.5182], ["O", "9b", -0.0032, 0.1957, 0.1256], ["O", "9b", 0.1423, 0.6672, 0.5277], ["O", "9b", 0.1868, 0.1325, 0.5708]], "relaxed_in": "r²SCAN+rVV10", "starting_structure": "a measured one from the Crystallography Open Database"}, "ground_state": {"method": "r²SCAN+rVV10", "program": "our DFT code", "energy_above_hull_meV_per_atom": 7, "magnetic_order": "none"}, "run_times": {"this_property": ["Our DFT code, r²SCAN+rVV10 single point with Bader charges (24 atoms, 250 k-points): 12 s on 16 vCPUs (AMD EPYC)."]}}